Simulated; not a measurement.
{"formula": "FeNiIr", "space_group": "Imm2", "property": "electric field gradients and quadrupole couplings", "method": {"name": "r²SCAN", "program": "our DFT code", "known_error": "These runs use our DFT code's usual PAW data, as the ground state did."}, "notes": ["The gradients are for atoms at rest. Vzz is the tensor's principal value of largest size. A coupling is the size of eQVzz/h, for the isotope's tabulated quadrupole moment Q (Stone, IAEA, INDC(NDS)-0833, 2021).", "Spin–orbit coupling is left out, which can move the gradients at and beside Ir. In our tests it moved some heavy elements' by next to nothing, and Bi's in Bi₂Se₃ by over half.", "The remaining notes are on the crystal's structure and ground state.", "r²SCAN puts the magnetic metals Cr, Fe and Co too low in energy beside many of their compounds, so one that has been made can seem unstable, most of all where that element is among its competing phases.", "A non-collinear magnetic order, of which none was calculated, may be lower.", "r²SCAN can give a metal moments that are too large, or that the real one lacks, and can choose the wrong order."], "caution": "Some of these results are doubtful; see the notes after them.", "values": {"sites": {"Fe": {"Vzz_1e21_V_per_m2": -2.76, "asymmetry": 0.98}, "Ni": {"Vzz_1e21_V_per_m2": -2.27, "asymmetry": 0.41, "isotope": "61Ni", "quadrupole_coupling_size_MHz": 8.89, "highest_NQR_line_MHz": 4.57}, "Ir": {"Vzz_1e21_V_per_m2": 8.39, "asymmetry": 0.91, "Vzz_axis": "along b", "isotope": "191Ir", "quadrupole_coupling_size_MHz": 166, "highest_NQR_line_MHz": 93.5}}}, "structure": {"cell": {"a": 2.682, "b": 3.562, "c": 7.774}, "sites": [["Fe", "2a", 0, 0, 0], ["Ni", "2a", 0, 0, 0.3328], ["Ir", "2a", 0, 0, 0.6658]], "relaxed_in": "r²SCAN", "starting_structure": "a calculated one from the Alexandria database"}, "ground_state": {"method": "r²SCAN", "program": "our DFT code", "energy_above_hull_meV_per_atom": 118, "magnetic_order": "antiferromagnetic"}, "notes_on_the_results": {"notes": ["By Löwdin's projections in our DFT code, Ir's d orbitals hold 8.09 electrons, and dxy + dx²−y² − (dxz + dyz)/2 − dz² is −0.05, with z along the axis of Vzz. These counts move charge from anions to cations, so they compare only between sites with like neighbours, and to about 0.03 electron. A positive imbalance makes Vzz more positive, but uneven p orbitals, which aren't counted, often outweigh it.", "The gradient at Ir is less sure than the known error says.", "The gradient at Ni is less sure than the known error says. In our repeats of gradients over 0.3 × 10²¹ V/m² that passed our other checks, our DFT code's and VASP's sizes differed by over a quarter at 17 of 48 sites of Ni, against 4% of the sites of most other elements.", "At Fe and Ni, a coarser mesh of k-points may change the gradient by up to a quarter, or by 0.04 × 10²¹ V/m² where it is small.", "The gradients are those of the magnetic state, whose order, uneven filling of the orbitals or slight distortion can give a site a gradient or an asymmetry that the structure's symmetry forbids. Where it makes a site's atoms differ, the largest is given. Vzz runs from +6.43 to +8.39 at Ir, from −2.76 to +2.04 at Fe and from −2.27 to +1.02 at Ni. An NQR line leaves out the hyperfine field of that order, which would split it.", "Where the asymmetry is near 1, Vzz's sign and axis say little.", "The remaining notes are on the crystal's structure and ground state.", "In its magnetic order, a distortion strains the crystal by up to 0.2% and shifts atoms by up to 0.03 Å, which is averaged out in the structure that is given."]}, "run_times": {"this_property": ["Our DFT code, r²SCAN single point with electric field gradients (12 atoms, 1,458 k-points, spin-polarised): 3.3 min on 16 vCPUs (Intel Xeon).", "Our DFT code, r²SCAN single point with electric field gradients on a coarser k-mesh as a check (12 atoms, 720 k-points, spin-polarised): 2.2 min on 16 vCPUs (Intel Xeon).", "Our DFT code, r²SCAN single point (12 atoms, 1,920 k-points, spin-polarised): 5.2 min on 16 vCPUs (AMD EPYC).", "Together these used 2.9 vCPU-hours."]}}